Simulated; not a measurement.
{"formula": "In5Ga4Sn2", "space_group": "C2/m", "property": "relaxed structure and formation energy", "method": {"name": "r²SCAN", "program": "dft", "known_error": "On alloys and other crystals with few anions or none in our tests, it missed measured formation enthalpies by 0.05 eV per atom and volumes by 1.5% on average. Its competing phases and elements may have used any of our builds. Put on one zero, their energies agreed within 0.13 meV per atom in nine of ten, but about one magnetic run in fifty ended in another state."}, "notes": ["DFT took every step of the relaxation. No distortion of lower symmetry was looked for, except any that an order of spins or orbitals brings, so the crystal may be unstable against one.", "The values with spin–orbit coupling rest on a further run, with no atom moved. All the others leave it out.", "The hull is built from a list of measured and predicted phases of these elements, in the same method. Most of those were relaxed by a learned potential and then loosely by DFT, which in a few left the potential's cell as it was.", "The states at the Fermi level are averaged over about 0.1 eV.", "A label such as In1 counts that element's sites, in the structure's order.", "The formation energy is relative to tetragonal In, α-Ga and grey Sn.", "Our list of phases has no other structure of this formula, so none was compared.", "r²SCAN puts grey tin, the reference for Sn, about 0.1 eV per atom too far below white tin, the metal (against the real difference in Mehl et al., arXiv:2010.07168). So a metal's formation energy can be about 0.1 eV too high for each Sn atom, as our fit to measured intermetallics also finds, with a wide scatter. That changes its energy above the hull only where elemental Sn is a competing phase."], "caution": "Some of these results are doubtful; see the notes after them.", "structure": {"cell": {"a": 22.271, "b": 3.127, "c": 7.987, "beta": 101.64}, "sites": [["In", "2a", 0, 0, 0], ["In", "4i", 0.3578, 0, -0.0117], ["In", "4i", 0.3992, 0, 0.6443], ["Ga", "4i", 0.1271, 0, 0.6898], ["Ga", "4i", 0.4712, 0, 0.332], ["Sn", "4i", 0.2502, 0, 0.6737]], "relaxed_in": "r²SCAN", "before_relaxation": {"source": "a calculated one from the Alexandria database", "space_group": "C2/m", "cell": {"a": 22.515, "b": 3.247, "c": 7.755, "beta": 101.48}, "sites": [["In", "2a", 0, 0, 0], ["In", "4i", 0.3358, 0, 0.0509], ["In", "4i", 0.3943, 0, 0.7137], ["Ga", "4i", 0.1171, 0, 0.614], ["Ga", "4i", 0.4734, 0, 0.3259], ["Sn", "4i", 0.2472, 0, 0.6801]]}}, "values": {"formation_energy_eV_per_atom": 0.093, "energy_above_hull_meV_per_atom": 93, "cohesive_energy_eV_per_atom": 2.62, "band_gap_eV": 0.0, "states_at_fermi_level_per_eV_per_atom": 0.4, "unenhanced_sommerfeld_coefficient_mJ_per_K2_per_mol_of_atoms": 0.94, "density_g_per_cm3": 6.65, "volume_Å3_per_atom": 24.76, "magnetic_order": "none", "formation_energy_with_spin_orbit_eV_per_atom": 0.094, "band_gap_with_spin_orbit_eV": 0.0, "states_at_fermi_level_with_spin_orbit_per_eV_per_atom": 0.4, "dimensions_of_bonding": 3, "is_polar": false, "nearest_neighbours_Å": {"Ga–Ga": 2.67, "Ga–Sn": 2.77, "In–Ga": 2.86, "In–In": 3.07}, "neighbours": {"In1": "10 In (2 at 3.13, 4 at 3.52 and 4 at 3.60 Å) and 4 Ga at 3.25 Å", "In2": "3 Ga (2 at 2.97 and 1 at 3.33 Å), 5 In (1 at 3.07, 2 at 3.13 and 2 at 3.52 Å) and 1 Sn at 3.10 Å", "In3": "4 Ga (1 at 2.86, 2 at 3.05 and 1 at 3.23 Å), 5 In (1 at 3.07, 2 at 3.13 and 2 at 3.60 Å) and 1 Sn at 3.37 Å", "Ga1": "4 Ga (2 at 2.67 and 2 at 3.13 Å), 1 Sn at 2.77 Å and 4 In (2 at 2.97 and 2 at 3.05 Å)", "Ga2": "5 Ga (2 at 2.67, 1 at 2.73 and 2 at 3.13 Å) and 5 In (1 at 2.86 and 4 at 3.23 to 3.33 Å)", "Sn": "1 Ga at 2.77 Å, 2 In at 3.10 and 3.37 Å and 4 Sn (2 at 3.13 and 2 at 3.18 Å)"}, "lowest_mixture_of_other_formulas": [{"formula": "In", "share_of_atoms": 0.455}, {"formula": "Ga", "share_of_atoms": 0.364}, {"formula": "Sn", "share_of_atoms": 0.182}], "energy_above_that_mixture_meV_per_atom": 93}, "notes_on_the_results": {"notes": ["The crystal's relaxation moved far from the starting structure.", "Started from a learned potential's guess instead, DFT relaxes the crystal into another form, which isn't clearly lower.", "No moments survive from a start with parallel spins."]}, "run_times": {"relaxation_and_ground_state": ["The learned potential PET-MAD, first guess at the structure, which DFT may not use (11 atoms): 15 s on 4 vCPUs (AMD EPYC).", "r²SCAN single point, 4 runs (11 atoms): from 14 s (144 k-points, light settings) to 16 s (40 k-points, spin-polarised) on 4 vCPUs (AMD EPYC), summing to 61 s.", "r²SCAN single point, 3 runs (11 atoms): from 9 s (144 k-points, spin-polarised, light settings) to 13 s (320 k-points) on 16 vCPUs (AMD EPYC), summing to 32 s.", "r²SCAN relaxation, 7 runs (11 atoms): from 8 s (60 k-points, 5 steps) to 31 s (192 k-points, 11 steps) on 16 vCPUs (AMD EPYC), summing to 2.6 min.", "r²SCAN single point with band energies (11 atoms, 225 k-points, bands at 231 k-points): 16 s on 16 vCPUs (AMD EPYC).", "r²SCAN single point with density of states (11 atoms, 80 k-points, 640-point k-mesh for the density of states): 13 s on 16 vCPUs (AMD EPYC).", "r²SCAN+SOC single point with density of states (11 atoms, 80 k-points, 640-point k-mesh for the density of states): 51 s on 16 vCPUs (AMD EPYC).", "Together these used 76 vCPU-minutes."]}}